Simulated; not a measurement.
{"reaction": "WO(OEt)4 → WO(OEt)3 + OEt", "what": "Loss of OEt from tetraethoxooxotungsten as a radical, in the gas", "ligands": {"OEt": "ethoxo"}, "about": "Each species is calculated as one uncharged molecule in vacuum, in its lowest form found, whatever its form in a real solid, liquid or vapour. Molecules are chosen to fill series, and some have never been made.", "series": ["Loss of X from W(O)X4 as a radical, in the gas"], "method": {"program": "The DFT code, in Gaussian basis sets, with all electrons and scalar relativity (X2C).", "structures": "Shapes, conformers and spins were searched with the learned potential OrbMol-v2. The lowest few of each spin were then relaxed in PBE0-D3(BJ), which also gave the harmonic vibrations. That used x2c-TZVPPall on C and H, and the energies' basis on other atoms.", "energies": "Single points on those structures, each with a search for lower electronic states, in x2c-TZVPPall (quadruple zeta from K on) with added diffuse functions, and with no counterpoise correction. Open shells are unrestricted, and so is a singlet where that lowers it. Each species has the spin that is lowest in ωB97M-V, which is the main method. ωB97M(2) is a double hybrid. Its second-order term can fail badly for a partly filled d shell, above all in the first row.", "CCSD(T)": "On restricted Hartree–Fock orbitals, in x2c-TZVPPall, plus MP2's change on going to x2c-QZVPPall with added diffuse functions. Hf to Hg instead have cc-pwCVTZ-PP and cc-pwCVQZ-PP, with core potentials. The valence is correlated, with any shells just under it, and the rest is frozen. It isn't extrapolated to a complete basis.", "thermal_terms": "An ideal gas at 1 bar, of rigid rotors with PBE0-D3(BJ)'s unscaled harmonic vibrations. The entropy of modes under about 100 cm⁻¹ is damped by Grimme's formula. Only one conformer counts, so entropies and free energies of floppy molecules are rough. All the methods share these terms, and the spin–orbit shift.", "charges_and_bond_orders": "Intrinsic charges and spin populations come from the DFT code's own form of intrinsic atomic orbitals, and bond orders are Wiberg–Mayer indices in similar orbitals.", "spin_orbit_coupling": "Its shift is that of self-consistent two-component PBE0, in a triple-zeta basis with spin–orbit core potentials on heavy atoms. A light degenerate radical has its first-order lowering instead, and a free F, Cl or Br atom has its hydride's shift plus that lowering (an atom's from the DFT code's built-in PBE atom)."}, "check_against_measurements": "This reaction counts as unchecked, as the check had too few cases like it. On 30 measured transition metals' bond enthalpies (nearly all to F, Cl or methyl, and none of them to Zr or Hf), ωB97M-V is off by a mean of 18 kJ/mol (4.8%), and passes the marks that were set beforehand.", "check_of_the_search": "Of 139 random reactions that were searched again, with 2.5 times the effort and other random starts, 0 of 263 species and 2 of 32 saddles came out over 4 kJ/mol lower. The largest fall in a barrier was 41 kJ/mol (13%). The reaction enthalpies moved by a mean of 0.1 kJ/mol (0.04%). That leaves out 1 whose repeat hadn't ended.", "doubts": ["Some of these results are doubtful; see the notes after them."], "products_less_reactants": {"enthalpy_at_298_K_kJ_per_mol": {"ωB97M-V": 351.7, "PBE0-D3(BJ)": 349.2, "r²SCAN-D4": 365.7, "ωB97M(2)": 373.7, "CCSD(T)": 376.8}, "agreement": "The 5 values agree on its sign. They span 28 kJ/mol, or 8% of ωB97M-V's.", "its_parts_kJ_per_mol": {"ωB97M-V electronic energy": 368.4, "spin–orbit shift": -1.5, "PBE0-D3(BJ) zero-point energy": -18.3, "heating to 298 K": 3.1}, "PBE0-D3(BJ)_entropy_at_298_K_J_per_mol_K": 211, "ωB97M-V_Gibbs_energy_at_1_bar_kJ_per_mol": {"298 K": 289, "500 K": 244, "700 K": 200}, "D3(BJ)_dispersion's_part_of_PBE0's_value_kJ_per_mol": 15.9}, "the_broken_bond_in_PBE0-D3(BJ)": {"ligand": "OEt", "distances_Å": {"W–O": 1.907}, "bond_order": 0.81, "relaxed_force_constant_N_per_m": 329, "ligand's_intrinsic_charge_e": -0.38, "ligand's_Bader_charge_e": -0.56, "electronic_energy_to_part_the_unrelaxed_fragments_kJ_per_mol": 448, "their_relaxation_afterwards_kJ_per_mol": {"the rest": -75, "the ligand": -7}}, "ceilings_on_the_rate": {"method": "A rough ceiling, as no path was searched: the equilibrium constant, times the rate at which the two products would rejoin if every collision of hard spheres 5 Å across did so, and at most kT/h. A barrier to rejoining, a change of spin or the need to line up makes the real rate lower, perhaps by powers of ten. It's the forward rate alone, in the high-pressure limit, so a small molecule at a reactor's pressure can be far slower, and a surface far faster. The rates aren't checked against measurements, and an error of 10 kJ/mol changes one 8-fold at 300 °C. The methods share their entropies, whose error can be tenfold too, and isn't in the spread.", "200 °C": {"log10_of_the_rate_per_s": {"ωB97M-V": -17.8, "PBE0-D3(BJ)": -17.6, "r²SCAN-D4": -19.4, "ωB97M(2)": -20.3, "CCSD(T)": -20.6}, "spread_across_methods_in_powers_of_ten": 3.0, "in_ωB97M-V": {"set_by": "the products' parting", "ΔH_kJ_per_mol": 351, "log10_of_the_prefactor_of_exp(−ΔH/RT)_per_s": 20.9}}, "300 °C": {"log10_of_the_rate_per_s": {"ωB97M-V": -11.1, "PBE0-D3(BJ)": -10.8, "r²SCAN-D4": -12.3, "ωB97M(2)": -13.1, "CCSD(T)": -13.3}, "spread_across_methods_in_powers_of_ten": 2.5, "in_ωB97M-V": {"set_by": "the products' parting", "ΔH_kJ_per_mol": 350, "log10_of_the_prefactor_of_exp(−ΔH/RT)_per_s": 20.8}}, "400 °C": {"log10_of_the_rate_per_s": {"ωB97M-V": -6.3, "PBE0-D3(BJ)": -6.1, "r²SCAN-D4": -7.4, "ωB97M(2)": -8.0, "CCSD(T)": -8.2}, "spread_across_methods_in_powers_of_ten": 2.1, "in_ωB97M-V": {"set_by": "the products' parting", "ΔH_kJ_per_mol": 349, "log10_of_the_prefactor_of_exp(−ΔH/RT)_per_s": 20.8}}}, "species": [{"species": "WO(OEt)4", "name": "tetraethoxooxotungsten", "formula": "C8H20O5W", "spin": "singlet", "starts_relaxed": {"by the learned potential": 60, "by DFT, until clearly higher": 2}, "in_PBE0-D3(BJ)": {"bonds_to_the_centre": [{"ligand": "O", "count": 1, "distances_Å": {"W–O": 1.693}, "bond_order": 1.8, "relaxed_force_constant_N_per_m": 903, "ligand's_intrinsic_charge_e": -0.6}, {"ligand": "OEt", "count": 1, "distances_Å": {"W–O": 1.907}, "bond_order": 0.81, "relaxed_force_constant_N_per_m": 329, "ligand's_intrinsic_charge_e": -0.38}, {"ligand": "OEt", "count": 3, "distances_Å": {"W–O": 1.884}, "bond_order": 0.89, "relaxed_force_constant_N_per_m": 366, "ligand's_intrinsic_charge_e": -0.32}], "angles_degrees": {"O–W–O": [83, 84, 88, 102, 105, 107, 112, 141, 153]}, "centre's_charge_e": {"intrinsic": 1.99, "Bader": 3.08}, "dipole_moment_D": 2.32, "highest_filled_level_eV": -7.92, "orbital_gap_eV": 6.04, "zero_point_energy_kJ_per_mol": 749.9, "entropy_at_298_K_J_per_mol_K": 608, "strongest_harmonic_infrared_bands_[cm⁻¹,km/mol]": [[564, 202], [1097, 254], [1132, 509], [1136, 210], [3132, 162]], "atoms_Å": "W 0.000 0.000 0.000; O -1.107 -0.213 -1.264; C -0.532 -3.599 -0.439; C 0.640 -2.918 0.229; O 0.257 -1.698 0.829; H -0.216 -4.548 -0.877; H -0.943 -2.973 -1.232; H -1.322 -3.801 0.286; H 1.436 -2.731 -0.502; H 1.053 -3.549 1.021; C 3.918 -0.711 -1.486; C 2.971 -0.260 -0.401; O 1.649 -0.264 -0.873; H 3.684 -1.729 -1.804; H 4.947 -0.692 -1.122; H 3.844 -0.055 -2.354; H 3.215 0.757 -0.072; H 3.046 -0.916 0.476; C -1.183 3.521 -0.139; C -0.133 2.939 0.777; O 0.486 1.814 0.199; H -1.632 4.406 0.316; H -0.746 3.809 -1.097; H -1.974 2.792 -0.328; H -0.580 2.635 1.730; H 0.652 3.671 0.984; C -3.263 -0.694 1.494; C -1.969 -0.486 2.244; O -1.072 0.327 1.526; H -3.753 0.260 1.293; H -3.085 -1.193 0.540; H -3.943 -1.312 2.085; H -2.152 0.004 3.205; H -1.477 -1.445 2.441"}}, {"species": "WO(OEt)3", "name": "triethoxooxotungsten", "formula": "C6H15O4W", "spin": "doublet", "⟨S²⟩_in_ωB97M-V": 0.753, "starts_relaxed": {"by the learned potential": 48, "by DFT, until clearly higher": 3}, "in_PBE0-D3(BJ)": {"bonds_to_the_centre": [{"ligand": "O", "count": 1, "distances_Å": {"W–O": 1.698}, "bond_order": 1.82, "relaxed_force_constant_N_per_m": 878, "ligand's_intrinsic_charge_e": -0.63}, {"ligand": "OEt", "count": 1, "distances_Å": {"W–O": 1.859}, "bond_order": 0.92, "relaxed_force_constant_N_per_m": 429, "ligand's_intrinsic_charge_e": -0.34}, {"ligand": "OEt", "count": 1, "distances_Å": {"W–O": 1.905}, "bond_order": 0.87, "relaxed_force_constant_N_per_m": 385, "ligand's_intrinsic_charge_e": -0.38}, {"ligand": "OEt", "count": 1, "distances_Å": {"W–O": 1.892}, "bond_order": 0.9, "relaxed_force_constant_N_per_m": 402, "ligand's_intrinsic_charge_e": -0.37}], "angles_degrees": {"O–W–O": [87, 111, 114, 117]}, "centre's_charge_e": {"intrinsic": 1.71, "Bader": 2.64}, "centre's_intrinsic_spin_population": 0.91, "dipole_moment_D": 3.99, "highest_filled_level_eV": -5.07, "orbital_gap_eV": 3.62, "zero_point_energy_kJ_per_mol": 562.5, "entropy_at_298_K_J_per_mol_K": 541, "strongest_harmonic_infrared_bands_[cm⁻¹,km/mol]": [[578, 136], [1018, 202], [1085, 177], [1099, 159], [1156, 204]], "atoms_Å": "W 0.000 0.000 0.000; O -0.266 1.486 -0.778; C -0.381 -3.335 0.625; C -1.348 -2.739 -0.371; O -1.088 -1.372 -0.624; H -0.443 -2.818 1.586; H -0.612 -4.388 0.792; H 0.645 -3.263 0.259; H -2.378 -2.817 -0.011; H -1.292 -3.262 -1.329; C -0.748 2.342 2.722; C -0.925 0.843 2.663; O 0.093 0.238 1.888; H 0.223 2.594 3.152; H -0.806 2.773 1.721; H -1.527 2.794 3.339; H -0.866 0.405 3.664; H -1.913 0.593 2.254; C 3.338 1.107 1.175; C 2.805 -0.304 1.092; O 1.842 -0.427 0.059; H 4.115 1.175 1.940; H 2.538 1.801 1.437; H 3.765 1.416 0.220; H 2.362 -0.600 2.047; H 3.609 -1.007 0.853"}}, {"species": "OEt", "name": "ethoxyl radical", "formula": "C2H5O", "smiles": "CC[O]", "spin": "doublet", "⟨S²⟩_in_ωB97M-V": 0.754}], "notes_on_the_results": {"doubts": ["ωB97M-V's reaction energy is 25 kJ/mol below CCSD(T)'s 393 (both electronic), so the main value is unsure."]}, "run_times": ["search over shapes, conformers and spins, with the learned potential OrbMol-v2, 3 runs (8 to 34 atoms): 22 to 923 s each on 4 vCPUs (AMD EPYC).", "PBE0-D3(BJ) relaxations and vibrations, in the DFT code, 2 runs (26 to 34 atoms): 1,180 to 1,212 s each on 16 vCPUs (AMD EPYC).", "single points in four functionals, with PBE0's charges and bond orders, in the DFT code, 2 runs (26 to 34 atoms): 257 to 344 s each on 16 vCPUs (AMD EPYC).", "PBE0-D3(BJ) relaxations and vibrations, in the DFT code (8 atoms): 45 s on 4 vCPUs (AMD EPYC).", "single points in four functionals, with PBE0's charges and bond orders, in the DFT code (8 atoms): 31 s on 4 vCPUs (AMD EPYC).", "PBE0 single points without and with spin–orbit coupling, in the DFT code (34 atoms): 41 s on 16 vCPUs (AMD EPYC).", "CCSD(T) in a triple-zeta basis, and MP2 in a quadruple-zeta one, in the DFT code, 2 runs (26 to 34 atoms): 107 to 145 s each on one H200.", "PBE0 single points without and with spin–orbit coupling, in the DFT code (26 atoms): 194 s on 8 vCPUs (AMD EPYC).", "PBE0 single points without and with spin–orbit coupling, in the DFT code (8 atoms): 19 s on 4 vCPUs (AMD EPYC).", "CCSD(T) in a triple-zeta basis, and MP2 in a quadruple-zeta one, in the DFT code (8 atoms): 27 s on 8 vCPUs (AMD EPYC).", "PBE0-D3(BJ) single points of the two unrelaxed fragments, in the DFT code (26 atoms): 45 s on 8 vCPUs (AMD EPYC)."]}